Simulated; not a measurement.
{"formula": "Fr3OsO4", "space_group": "I4/mmm", "property": "refractive index and optical absorption", "method": {"name": "r²SCAN by independent particles, moved to HSE06's gap, without excitons, local fields, phonons or spin–orbit coupling", "program": "dft", "known_error": "We have no test on magnets, and in our tests on 54 other crystals with direct gaps over 1.2 eV, it missed the refractive index measured below the gap by 3% on average."}, "notes": ["Spin–orbit coupling, which is left out, may change the gap and this spectrum.", "The onsets share the error of HSE06's gap. In our one test on a magnet of a 4d or 5d metal HSE06's gap was about 2 eV wider than the measured one, and in 44 magnetic insulators of 3d metals it missed by 0.7 eV on average.", "The remaining notes are on the crystal's structure and ground state.", "Nearly all the compounds of Fr from which the hull is built are copies of like elements' compounds, so a missing competing phase is likelier than usual.", "The magnetic orders were compared without spin–orbit coupling, which is strong on Os, and can change which is lowest.", "r²SCAN can choose the wrong magnetic order, or give one to a crystal that really has none."], "caution": "Some of these results are doubtful; see the notes after them.", "values": {"refractive_index_at_long_wavelengths": 1.99, "electronic_permittivity": 3.94, "refractive_index_at_589_nm": 1.92, "refractive_index_at_589_nm_by_polarisation": {"across c": 1.99, "along c": 1.77}, "birefringence_at_long_wavelengths": 0.247, "birefringence_at_589_nm": 0.279, "abbe_number": null, "onset_of_direct_absorption_at_1_per_μm_eV": 1.76, "onset_above_band_gap_eV": 0.14, "onset_of_direct_absorption_at_10_per_μm_eV": 4.26, "direct_absorption_at_589_nm_per_μm": 0.1, "efficiency_of_an_ideal_solar_cell_0.5_μm_thick_by_direct_absorption_percent": 11.8}, "structure": {"cell": {"a": 6.97, "c": 8.128}, "sites": [["Fr", "2a", 0, 0, 0], ["Fr", "4d", 0, 0.5, 0.25], ["Os", "2b", 0, 0, 0.5], ["O", "8h", 0.3133, 0.3133, 0]], "relaxed_in": "r²SCAN", "starting_structure": "a guess, made by putting other elements into another crystal's structure, with its cell estimated from like compounds, by learned potentials and a fit to DFT's volumes"}, "ground_state": {"method": "r²SCAN", "program": "dft", "energy_above_hull_meV_per_atom": 0, "magnetic_order": "ferromagnetic", "kind_of_order_is_decided_in_this_method": false}, "notes_on_the_results": {"notes": ["Every transition is moved up by 1.34 eV, which makes the least direct gap 1.75 eV, as in HSE06. The band gap in HSE06 is 1.62 eV, and without phonons nothing is absorbed between the two.", "The transition across r²SCAN's least direct gap is forbidden or nearly so: its Kane energy 2|p|²/m is under 0.01 eV. No transition at that point up to 3.0 eV higher has a mean Kane energy of 1 eV.", "The polarisations' onsets lie close together: their spread, from where one reaches 1 per μm to where all do, is 0.01 eV.", "Up to 9 eV, the mean ε₂, smoothed by 0.1 eV, has peaks of 0.52 at 1.9 eV, 0.20 at 2.5 eV, 8.5 at 4.9 eV and 4.9 at 6.1 eV.", "Light of 589 nm lies above the direct gap, so the index there is the real part of a complex one, which we haven't tested and which can change fast with the wavelength. The mean index rises by 0.0301 from 656 to 486 nm, for an Abbe number of 30.6, which doesn't count, since the crystal absorbs at or near those wavelengths.", "Sunlight (AM1.5G) offers 24.9 mA/cm² above the band gap of 1.62 eV, of which a film 500 nm thick on a mirror, with no reflection at its front, absorbs 9.9 by direct transitions. With only the radiative loss of a perfect absorber with that gap, a film's efficiency would be 11.8%. That is as uncertain as the absorption near the edge.", "The shift exceeds the gap that it corrects, so the strength of the absorption near the edge is uncertain. Where that absorption is strong, the index is uncertain too, even at long wavelengths. In a magnet one shift for all transitions is crude, and those within an ion's own shell, which colour many such crystals, are missing. Its magnetic order, with its orbitals, has less symmetry than the given structure, and so adds to any difference between polarisations. Domains, or warmth, would average that part out. If p, d or f levels of Os form a band edge, spin–orbit coupling mixes them, which can brighten a weak or forbidden transition, though not one that parity forbids.", "The order of its spins splits polarisations that the given structure makes alike, so the spread of the onsets is unsure, and the birefringence may owe something to that order.", "HSE06 can hold up moments and open a false gap in a compound of a 4d or 5d metal that is really a metal, as many ruthenates and molybdates are.", "The remaining notes are on the crystal's structure and ground state.", "The magnetic order is undecided, since the lowest states are too close to rank with confidence.", "A distortion to a lower symmetry shifts atoms by up to 0.07 Å, which is averaged out in the structure that is given.", "Without a U, the gap in r²SCAN of a compound with moments on an open d shell can be several times too narrow."]}, "run_times": {"this_property": ["HSE06 single point with band energies (16 atoms, 16 k-points, bands at 4 k-points, spin-polarised): 60 s on 32 vCPUs (Intel Xeon).", "r²SCAN single point with independent-particle optics, 2 runs (16 atoms, 108 k-points, spin-polarised): 59 s (1 k-point for the optics, 31 empty bands) and 7.3 min (83 empty bands, k·p interpolation between the k-points) on 16 vCPUs.", "Together these used 2.7 vCPU-hours."]}}